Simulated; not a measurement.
{"formula": "BaTe", "space_group": "Fm-3m", "property": "self-trapping of a carrier as a small polaron", "of": {"carrier": "hole"}, "method": {"name": "r²SCAN+rVV10 supercell at one k-point, searched from several distortions in PBEsol, with the carrier's self-interaction avoided by taking its energy from an orbital of the distorted, neutral cell and its forces from a run with a twentieth of it", "program": "VASP 6.6.1, with our DFT code for the permittivities", "known_error": "In 34 cases in oxides and halides, of which only three were free holes, it agreed with measurement on whether a carrier traps itself."}, "notes": ["A starting distortion around a single atom was calculated for Te, and for no other element.", "The values leave out spin–orbit coupling.", "The remaining notes are on the crystal's structure and ground state.", "The gap in r²SCAN+rVV10 is typically 20 to 30% too narrow, by our tests.", "With spin–orbit coupling a gap in r²SCAN+rVV10 is usually too narrow, so it needn't be nearer the real one than the gap without."], "values": {"trapping_energy_eV": 0.0}, "structure": {"cell": {"a": 7.016}, "sites": [["Ba", "4a", 0, 0, 0], ["Te", "4b", 0.5, 0.5, 0.5]], "relaxed_in": "r²SCAN+rVV10", "starting_structure": "a measured one from the Crystallography Open Database"}, "ground_state": {"method": "r²SCAN+rVV10", "program": "our DFT code", "energy_above_hull_meV_per_atom": 0, "magnetic_order": "none"}, "notes_on_the_results": {"notes": ["The supercell has 54 atoms, and its images lie 14.9 Å apart. In that cell, at one mean-value k-point, away from Γ, VASP relaxed one starting distortion with PBEsol, in which it never bound the hole, and then that one with r²SCAN+rVV10. In r²SCAN+rVV10, at that k-point, the undistorted cell's highest filled orbital is 95% on Te and 5% on Ba, counting only what lies within spheres about the atoms.", "No self-trapped hole was found. From the likeliest starting structure it spread too far to count as localised in both functionals, even when the forces that it exerts on the atoms were artificially increased. So the trapping energy is given as 0. A large polaron, wider than the cell, isn't ruled out."]}, "run_times": {"this_property": ["Our DFT code, r²SCAN single point, 2 runs (2 atoms): 5 s (5×5×5 k-mesh) and 5 s (432 k-points) on 4 vCPUs (AMD EPYC).", "Our DFT code, r²SCAN single point with band energies, 3 runs (2 atoms, 5×5×5 k-mesh): from 3 s (bands at 12 k-points) to 4 s (bands at 6 k-points) on 4 vCPUs (AMD EPYC), summing to 11 s.", "Our DFT code, r²SCAN DFPT Γ-point phonons, permittivity and Born charges with their ground state (2 atoms, 6×6×6 k-mesh, further k-points of its own for the field's response): 11 s on 4 vCPUs (Intel Xeon 6975P-C).", "pydefect, finite-size charge corrections, 2 runs: 3 to 4 s each on 4 vCPUs (Intel Xeon)."]}}